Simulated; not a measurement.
{"formula": "Nb2Co21B6", "space_group": "Fm-3m", "property": "electric field gradients and quadrupole couplings", "method": {"name": "r²SCAN", "program": "dft", "known_error": "In our tests on 74 crystals, none a known magnet or with a U, 83 quadrupole couplings lay typically 10% from the measured ones, but small ones can be far off, and in four salts with nearly degenerate d orbitals Fe's Mössbauer splittings were mostly 1.6 to 3 times too large."}, "notes": ["The gradients are for atoms at rest. Vzz is the tensor's principal value of largest size. A coupling is the size of eQVzz/h, for the isotope's tabulated quadrupole moment Q (Stone, IAEA, INDC(NDS)-0833, 2021). A site's number counts its element's sites in the structure's order.", "The gradients are those of the magnetic state, whose order, uneven filling of the orbitals or slight distortion can give a site a gradient or an asymmetry that the structure's symmetry forbids. Where it makes a site's atoms differ, the largest is given. An NQR line leaves out the hyperfine field of that order, which would split it.", "The remaining notes are on the crystal's structure and ground state.", "r²SCAN puts the magnetic metals Cr, Fe and Co too low in energy beside many of their compounds, so one that has been made can seem unstable, most of all where that element is among its competing phases.", "r²SCAN can give a metal moments that are too large, or that the real one lacks, and can choose the wrong order."], "caution": "Some of these results are doubtful; see the notes after them.", "structure": {"cell": {"a": 10.455}, "sites": [["Nb", "8c", 0.25, 0.25, 0.25], ["Co", "4a", 0, 0, 0], ["Co", "32f", 0.3834, 0.3834, 0.3834], ["Co", "48h", 0, 0.1713, 0.1713], ["B", "24e", 0.2743, 0, 0]], "relaxed_in": "r²SCAN", "starting_structure": "a calculated one from the Materials Project"}, "values": {"sites": {"Nb": {"Vzz_1e21_V_per_m2": 0.0}, "Co1": {"Vzz_1e21_V_per_m2": 0.0}, "Co2": {"Vzz_1e21_V_per_m2": 2.5, "asymmetry": 0.0, "isotope": "59Co", "quadrupole_coupling_size_MHz": 25.4, "highest_NQR_line_MHz": 5.45}, "Co3": {"Vzz_1e21_V_per_m2": 4.9, "asymmetry": 0.41, "isotope": "59Co", "quadrupole_coupling_size_MHz": 49.8, "highest_NQR_line_MHz": 10.5}, "B": {"Vzz_1e21_V_per_m2": 0.35, "asymmetry": 0.0, "Vzz_axis": "along ⟨100⟩", "isotope": "11B", "quadrupole_coupling_size_MHz": 0.345, "highest_NQR_line_MHz": 0.173}}}, "ground_state": {"method": "r²SCAN", "program": "dft", "energy_above_hull_meV_per_atom": 22, "magnetic_order": "ferromagnetic"}, "notes_on_the_results": {"notes": ["Among the atoms of B, Vzz lies along 3 different directions.", "By Löwdin's projections, B's p orbital along the axis of Vzz holds 0.97 electrons, and the two across it 1.01 each on average. These counts move charge from anions to cations, so they compare only between sites with like neighbours, and to about 0.03 electron. In our tests an imbalance of under 0.2 electron followed the gradient poorly.", "At Co2 and Co3, a coarser mesh of k-points may change the gradient by up to a quarter, or by 0.04 × 10²¹ V/m² where it is small."]}, "run_times": {"this_property": ["r²SCAN single point with electric field gradients, 2 runs (29 atoms, spin-polarised): 5.2 min (6×6×6 k-mesh) and 5.3 min (7×7×7 k-mesh) on 16 vCPUs (AMD EPYC).", "r²SCAN single point (29 atoms, 7×7×7 k-mesh, spin-polarised): 6.5 min on 16 vCPUs (AMD EPYC).", "Together these used 4.5 vCPU-hours."]}}